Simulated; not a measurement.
{"material": "Pm-3m MgAg(111) on P6₃/mmc Tm(0001)", "family": "joints between two conductors", "design": {"substrate": "Tm", "film": "MgAg", "fit": 1}, "method": "One abrupt interface between two stoichiometric slabs in vacuum, at 0 K, with the film strained to the substrate. Indices are on the axes of each space group's standard setting. Each crystal was relaxed beforehand in r²SCAN+rVV10 in VASP. The learned potential PET-MAD ranked its faces and endings, and with D3 chose the arrangement, and but for magnetic metals and some other magnets set the film's thinning and inner displacements and each slab's far face, which DFT holds as they are. r²SCAN+rVV10 in our DFT code (PAW, 480 eV, dipole correction) relaxed up to 6 Å on each side of the interface, and the same atoms of each slab alone, for up to three pairs of endings. The values are those of the pair with the highest work of separation less the cost of its two cuts, which is the potential's less what the bare slabs gain in DFT.", "check_against_measurements": {"summary": "The works were compared with published values for 30 pairs. The 6 pairs of solid elements, whose values rest on estimated surface energies, were 0.27 J/m² off (root mean square), but the 24 of a metal on a carbide, nitride or boride, mostly measured as liquid drops and then raised by 28% (the median by which the solid metals' calculated surface energies exceed their liquids' measured surface tensions), were 1.3 J/m² too high on average, and their differences hardly beat predicting none (1.15 against 1.26 J/m²). The work functions of 41 faces, nearly all of elements, were 0.31 eV off, and 0.11 eV too low on average. Works between other compounds, and the distance, are unchecked. About a fifth of the library was added after this comparison: most of its magnets, ordered alloys and semimetals, every crystal of over 24 atoms, and those with Pr, Nd or a noble gas.", "properties": {"work of separation": {"bar": "missed, with an error in a change of 1.18 J/m², against a bar of 0.45 and 1.44 for predicting no change", "least_change_taken_as_resolved": "1.45 J/m²"}, "contact potential": {"bar": "missed, with an error in a change of 0.41 eV, against a bar of 0.30 and 0.82 for predicting no change", "least_change_taken_as_resolved": "0.45 eV"}}}, "known_limit": "Where our DFT code holds a lanthanide's 4f shell in the core, it uses pslibrary's PAW files with an added f projector. That projector was set by agreement with VASP, so a repeat in VASP isn't wholly independent.", "warnings": ["The 4f electrons of Tm are held in the core, as for a trivalent atom, by pslibrary's PAW files with an added f projector that was set by agreement with VASP.", "Nothing tests how far the two crystals would react in time, or whether this interface could be grown. Other faces, endings or oxygen contents can give very different values."], "substrate": {"formula": "Tm", "space_group": "P6_3/mmc", "lattice_lengths_A": [3.548, 3.548, 5.491], "face": "(0001)", "cells_in_the_ending": 1, "outer_planes_before_relaxing": "Tm, Tm at 2.7 Å", "bare_work_function_eV": 3.42}, "film": {"formula": "MgAg", "space_group": "Pm-3m", "lattice_lengths_A": [3.286, 3.286, 3.286], "face": "(111)", "cells_in_the_ending": 1, "outer_planes_before_relaxing": "Ag, Mg at 0.9 Å, Ag at 1.9 Å, Mg at 2.8 Å", "on_the_relaxed_bare_face": "each element's outermost atom lies at a depth of 0.0 Å for Ag and 0.7 Å for Mg", "note": "The lattice lengths are the unstrained crystal's, and the bare levels the strained film's.", "bare_work_function_eV": 3.92}, "fit": "4 cells of MgAg(111) on 7 of Tm(0001), with [1-10] along [5-4-10], in 76.3 Å² and 91 atoms; the film is strained by +1.0% and +1.0% in the plane and −0.2% along its normal", "values": {"work_of_separation_J_per_m2": 2.46, "shortest_distance_across_A": 2.69, "contact_potential_eV": 0.5}, "standard_errors": {}, "definitions": {"work_of_separation_J_per_m2": "The energy to part the interface into two relaxed slabs, with the film still strained.", "shortest_distance_across_A": "The shortest distance between an atom of the substrate and one of the film.", "contact_potential_eV": "The film's work function less the substrate's, on the bare faces that join."}, "search": ["the learned potential PET-MAD, with D3's dispersion, relaxed 32 placings of 2 pairs of endings, and has a work of separation of 2.39 J/m² for this one", "Tm ends, before relaxing and in one cell of its face, in Tm, Tm at 2.7 Å", "MgAg ends, before relaxing and in one cell of its face, in Ag, Mg at 0.9 Å, Ag at 1.9 Å, Mg at 2.8 Å", "the potential has no spin, and was given Y in place of Tm"], "other_endings": ["in the same DFT with MgAg ending in Mg, Ag at 0.9 Å, Mg at 1.9 Å, Ag at 2.8 Å, which ranks 0.37 J/m² behind: contact potential +0.04 eV and work of separation 2.07 J/m², with a bare work function of 3.47 eV for MgAg and Mg–Tm nearest across (its joined cell's furthest atom, of Tm, moved 0.71 Å)"], "bonding": "shortest distance across 2.69 Å (Ag–Tm, the film's atom first); contacts within 1.17 times their covalent radii and 0.7 Å of both atoms' shortest: Ag–Tm 21.0 per nm² at 2.69–3.32 Å, Mg–Tm 7.9 per nm² at 3.18–3.32 Å", "structure": {"cell_A": [[-1.774, 9.218, 0.0], [-7.096, -6.145, 0.0], [0.0, 0.0, 40.32]], "symbols": "Tm Tm Tm Tm Tm Tm Tm Tm Tm Tm Tm Tm Tm Tm Tm Tm Tm Tm Tm Tm Tm Tm Tm Tm Tm Tm Tm Tm Tm Tm Tm Tm Tm Tm Tm Mg Ag Mg Ag Mg Ag Mg Ag Mg Ag Mg Ag Mg Ag Mg Ag Mg Ag Mg Ag Mg Ag Mg Ag Mg Ag Mg Ag Mg Ag Mg Ag Mg Ag Mg Ag Mg Ag Mg Ag Mg Ag Mg Ag Mg Ag Mg Ag Mg Ag Mg Ag Mg Ag Mg Ag", "substrate_atoms": 35, "positions_from_the_learned_potential_A": [[-3.55, -2.06, 7.35], [-5.32, -1.03, 10.14], [-3.55, -2.05, 13.04], [-5.32, -1.03, 15.79], [-4.01, -2.44, 18.74], [-5.32, 1.01, 7.35], [-7.1, 2.05, 10.14], [-5.32, 1.02, 13.04], [-7.08, 1.98, 16.19], [-4.74, 0.8, 18.73], [-1.77, 1.01, 7.35], [-3.55, 2.05, 10.14], [-1.77, 1.02, 13.04], [-3.46, 2.0, 15.79], [-1.47, 1.56, 19.34], [-3.55, 4.08, 7.35], [-5.32, 5.12, 10.14], [-3.55, 4.1, 13.04], [-5.4, 5.07, 15.79], [-3.56, 4.09, 18.23], [-7.1, 4.08, 7.35], [-7.1, -4.1, 10.14], [-7.1, 4.1, 13.04], [-7.04, -4.06, 16.2], [-6.79, 3.58, 19.3], [-7.1, -2.06, 7.35], [-1.77, 5.12, 10.14], [-7.1, -2.05, 13.04], [-1.77, 5.22, 15.8], [-7.2, -1.46, 18.75], [-1.77, 7.16, 7.35], [-1.77, -1.03, 10.14], [-1.77, 7.17, 13.04], [-1.84, -0.99, 16.21], [-2.35, 7.14, 19.34], [-5.28, 6.16, 32.97], [-3.5, 4.11, 32.03], [-6.16, 3.59, 31.2], [-5.28, 6.15, 30.2], [-3.51, 4.11, 29.26], [-6.17, 3.59, 28.35], [-5.28, 6.16, 27.41], [-3.5, 4.11, 26.46], [-6.18, 3.59, 25.51], [-5.26, 6.15, 24.64], [-3.51, 4.11, 23.72], [-6.19, 3.56, 22.65], [-5.23, 6.03, 21.83], [-3.4, 4.13, 20.98], [-4.39, 1.55, 32.97], [-2.61, -0.5, 32.03], [-5.28, -1.01, 31.2], [-4.39, 1.55, 30.2], [-2.62, -0.5, 29.26], [-5.28, -1.01, 28.35], [-4.39, 1.55, 27.41], [-2.62, -0.5, 26.46], [-5.28, -1.01, 25.43], [-4.39, 1.57, 24.63], [-2.67, -0.5, 23.64], [-5.26, -1.01, 22.11], [-4.32, 1.65, 21.81], [-2.69, -0.58, 20.89], [-8.83, 3.08, 32.97], [-7.05, 1.03, 32.03], [-2.62, 6.67, 31.2], [-8.83, 3.08, 30.2], [-7.05, 1.03, 29.26], [-2.62, 6.67, 28.35], [-8.83, 3.08, 27.41], [-7.05, 1.03, 26.46], [-2.61, 6.68, 25.51], [-8.83, 3.08, 24.63], [-7.02, 0.99, 23.65], [-2.63, 6.7, 22.66], [-8.84, 3.08, 21.88], [-6.97, 1.01, 20.9], [-7.94, -1.52, 32.97], [-6.16, -3.57, 32.03], [-1.73, 2.06, 31.2], [-7.94, -1.53, 30.2], [-6.17, -3.58, 29.26], [-1.73, 2.06, 28.35], [-7.94, -1.53, 27.41], [-6.17, -3.57, 26.46], [-1.73, 2.05, 25.51], [-7.96, -1.54, 24.66], [-6.13, -3.53, 23.65], [-1.69, 2.07, 22.66], [-0.9, 4.65, 21.88], [-6.19, -3.49, 20.91]], "relaxed_positions_A": [[-3.55, -2.06, 7.35], [-5.32, -1.03, 10.14], [-3.55, -2.05, 13.04], [-5.33, -1.04, 15.67], [-4.04, -2.45, 18.46], [-5.32, 1.01, 7.35], [-7.1, 2.05, 10.14], [-5.32, 1.02, 13.04], [-7.1, 1.94, 16.04], [-4.76, 0.78, 18.46], [-1.77, 1.01, 7.35], [-3.55, 2.05, 10.14], [-1.77, 1.02, 13.04], [-3.43, 1.99, 15.66], [-1.53, 1.53, 19.05], [-3.55, 4.08, 7.35], [-5.32, 5.12, 10.14], [-3.55, 4.1, 13.04], [-5.41, 5.03, 15.66], [-3.58, 4.08, 18.01], [-7.1, 4.08, 7.35], [-7.1, -4.1, 10.14], [-7.1, 4.1, 13.04], [-7.03, -4.06, 16.05], [-6.81, 3.61, 19.02], [-7.1, -2.06, 7.35], [-1.77, 5.12, 10.14], [-7.1, -2.05, 13.04], [-1.81, 5.23, 15.66], [-7.24, -1.46, 18.46], [-1.77, 7.16, 7.35], [-1.77, -1.03, 10.14], [-1.77, 7.17, 13.04], [-1.86, -1.0, 16.03], [-2.33, 7.14, 19.04], [-5.25, 6.21, 32.68], [-3.48, 4.16, 31.74], [-6.14, 3.65, 30.92], [-5.26, 6.21, 29.91], [-3.48, 4.16, 28.97], [-6.14, 3.65, 28.06], [-5.25, 6.21, 27.12], [-3.48, 4.16, 26.18], [-6.15, 3.64, 25.19], [-5.24, 6.22, 24.32], [-3.49, 4.13, 23.43], [-6.17, 3.53, 22.28], [-5.25, 6.01, 21.5], [-3.39, 4.13, 20.69], [-4.37, 1.6, 32.68], [-2.59, -0.45, 31.74], [-5.25, -0.96, 30.92], [-4.37, 1.6, 29.91], [-2.59, -0.45, 28.97], [-5.26, -0.96, 28.06], [-4.37, 1.6, 27.12], [-2.59, -0.45, 26.18], [-5.26, -0.97, 25.13], [-4.39, 1.59, 24.33], [-2.64, -0.45, 23.31], [-5.25, -1.01, 21.93], [-4.29, 1.65, 21.5], [-2.74, -0.63, 20.51], [-8.8, 3.14, 32.68], [-7.02, 1.09, 31.74], [-2.59, 6.72, 30.92], [-8.8, 3.14, 29.91], [-7.03, 1.09, 28.97], [-2.59, 6.72, 28.06], [-8.8, 3.14, 27.12], [-7.03, 1.09, 26.18], [-2.59, 6.72, 25.19], [-8.8, 3.13, 24.32], [-7.02, 1.03, 23.33], [-2.67, 6.7, 22.31], [-8.84, 3.09, 21.55], [-6.93, 1.01, 20.53], [-7.91, -1.47, 32.68], [-6.14, -3.52, 31.74], [-1.7, 2.11, 30.92], [-7.92, -1.47, 29.91], [-6.14, -3.52, 28.97], [-1.71, 2.11, 28.06], [-7.91, -1.47, 27.12], [-6.14, -3.52, 26.18], [-1.71, 2.09, 25.2], [-7.92, -1.5, 24.35], [-6.11, -3.51, 23.32], [-1.66, 2.12, 22.3], [-0.89, 4.7, 21.56], [-6.23, -3.45, 20.52]], "largest_force_eV_per_A": 0.024}, "run_times": ["structure search with the learned potential PET-MAD and D3 (91 atoms): 127 s on 16 vCPUs (AMD EPYC).", "r²SCAN+rVV10 relaxation of a slab in our DFT code, 5 runs (35 to 91 atoms): 46 to 595 s each on 16 vCPUs (AMD EPYC, Intel Xeon).", "r²SCAN+rVV10 single point of a slab in our DFT code, 5 runs (35 to 91 atoms): 56 to 519 s each on 16 vCPUs (AMD EPYC, Intel Xeon)."]}